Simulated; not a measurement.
{"formula": "Y3Cu7Al2", "space_group": "R-3m", "property": "electric field gradients and quadrupole couplings", "method": {"name": "r²SCAN", "program": "dft", "known_error": "In our tests on 74 crystals, 83 quadrupole couplings of various elements lay typically 10% from the measured ones, and within 25% four times in five, though small ones can be far off."}, "notes": ["The gradients are for atoms at rest. Vzz is the tensor's principal value of largest size. A coupling is the size of eQVzz/h, for the isotope's tabulated quadrupole moment Q (Stone, IAEA, INDC(NDS)-0833, 2021). A site's number counts its element's sites in the structure's order."], "caution": "Some of these results are doubtful; see the notes after them.", "structure": {"cell": {"a": 5.235, "c": 24.532}, "sites": [["Y", "3a", 0, 0, 0], ["Y", "6c", 0, 0, 0.1403], ["Cu", "3b", 0, 0, 0.5], ["Cu", "18h", 0.1666, 0.8334, 0.2516], ["Al", "6c", 0, 0, 0.3329]], "relaxed_in": "r²SCAN", "starting_structure": "a calculated one from the Alexandria database"}, "values": {"sites": {"Y1": {"Vzz_1e21_V_per_m2": 2.55, "asymmetry": 0.0}, "Y2": {"Vzz_1e21_V_per_m2": -0.58, "asymmetry": 0.0}, "Cu1": {"Vzz_1e21_V_per_m2": -3.64, "asymmetry": 0.0, "Vzz_axis": "along c", "isotope": "63Cu", "quadrupole_coupling_size_MHz": 19.4, "highest_NQR_line_MHz": 9.68}, "Cu2": {"Vzz_1e21_V_per_m2": -1.36, "asymmetry": 0.59, "Vzz_axis": "at 45° to its shortest bond (to Al)", "isotope": "63Cu", "quadrupole_coupling_size_MHz": 7.25, "highest_NQR_line_MHz": 3.83}, "Al": {"Vzz_1e21_V_per_m2": -1.4, "asymmetry": 0.0, "isotope": "27Al", "quadrupole_coupling_size_MHz": 4.95, "highest_NQR_line_MHz": 1.48}}}, "ground_state": {"method": "r²SCAN", "program": "dft", "energy_above_hull_meV_per_atom": 66, "magnetic_order": "none"}, "notes_on_the_results": {"notes": ["By Löwdin's projections, Cu1's d orbitals hold 9.71 electrons, and dxy + dx²−y² − (dxz + dyz)/2 − dz² is −0.01, with z along the axis of Vzz; Cu2's d orbitals hold 9.70 electrons, and dxy + dx²−y² − (dxz + dyz)/2 − dz² is −0.01, with z along the axis of Vzz. These counts move charge from anions to cations, so they compare only between sites with like neighbours, and to about 0.03 electron. A positive imbalance makes Vzz more positive, but uneven p orbitals, which aren't counted, often outweigh it.", "At Y1, Y2 and Al, a coarser mesh of k-points may change the gradient by up to a quarter, or by 0.04 × 10²¹ V/m² where it is small."]}, "run_times": {"this_property": ["r²SCAN single point with electric field gradients (12 atoms, 1,323 k-points): 10 s on 16 vCPUs (AMD EPYC).", "r²SCAN single point with electric field gradients (12 atoms, 500 k-points): 46 s on 4 vCPUs (Intel Xeon).", "r²SCAN single point (12 atoms, 500 k-points): 62 s on 4 vCPUs (Intel Xeon).", "Together these used 9.9 vCPU-minutes."]}}